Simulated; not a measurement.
{"formula": "BaMg3Pt2", "space_group": "C2/m", "property": "relaxed structure and formation energy", "method": {"name": "r²SCAN", "program": "our DFT code", "known_error": "On alloys and other crystals with few anions or none in our tests, it missed measured formation enthalpies by 0.05 eV per atom and volumes by 1.5% on average. Its competing phases and elements may have used any of our builds. Put on one zero, their energies agreed within 0.13 meV per atom in nine of ten, but about one magnetic run in fifty ended in another state."}, "notes": ["A learned potential took the relaxation's first steps, and DFT finished it. No distortion of lower symmetry was looked for, except any that an order of spins or orbitals brings, so the crystal may be unstable against one.", "The values with spin–orbit coupling rest on a further run, with no atom moved. All the others leave it out. In our tests on six compounds, our DFT code and VASP differed by 0.01 eV per atom on average in the coupling's effect on the formation energy.", "The hull is built from a list of measured and predicted phases of these elements, in the same method. Most of those were relaxed by a learned potential and then loosely by DFT, which in a few left the potential's cell as it was.", "In our tests the cohesive energies of 22 transition metals missed by 0.4 eV per atom on average, and a compound carries its elements' errors in proportion.", "The states at the Fermi level are averaged over about 0.1 eV.", "A label such as Ba1 counts that element's sites, in the structure's order.", "The formation energy is relative to bcc Ba, hcp Mg and fcc Pt.", "Our list of phases has no other structure of this formula, so none was compared."], "values": {"formation_energy_eV_per_atom": -0.718, "energy_above_hull_meV_per_atom": 28, "cohesive_energy_eV_per_atom": 3.81, "band_gap_eV": 0.0, "states_at_fermi_level_per_eV_per_atom": 0.39, "unenhanced_sommerfeld_coefficient_mJ_per_K2_per_mol_of_atoms": 0.92, "density_g_per_cm3": 7.31, "volume_Å3_per_atom": 22.72, "magnetic_order": "none", "formation_energy_with_spin_orbit_eV_per_atom": -0.685, "band_gap_with_spin_orbit_eV": 0.0, "states_at_fermi_level_with_spin_orbit_per_eV_per_atom": 0.41, "dimensions_of_bonding": 3, "is_polar": false, "nearest_neighbours_Å": {"Mg–Pt": 2.58, "Ba–Pt": 3.37}, "neighbours": {"Ba1": "6 Pt at 3.41 Å and 10 Mg (4 at 3.58, 2 at 3.62 and 4 at 3.93 Å)", "Ba2": "6 Pt (2 at 3.37, 2 at 3.48 and 2 at 3.51 Å) and 11 Mg at 3.56 to 3.98 Å", "Mg1": "4 Pt (2 at 2.62 and 2 at 2.93 Å, the nearest two 180° apart), 4 Mg at 3.06 Å and 4 Ba at 3.78 Å", "Mg2": "4 Pt (2 at 2.70 and 2 at 2.74 Å), 5 Mg (1 at 2.89, 2 at 3.06 and 2 at 3.12 Å) and 2 Ba at 3.57 and 3.62 Å", "Mg3": "4 Pt (1 at 2.65, 2 at 2.75 and 1 at 2.82 Å), 5 Mg (1 at 2.89, 2 at 3.04 and 2 at 3.10 Å) and 3 Ba (2 at 3.58 and 1 at 3.84 Å)", "Mg4": "4 Pt (2 at 2.78, 1 at 2.84 and 1 at 3.00 Å), 3 Mg (1 at 2.99 and 2 at 3.27 Å) and 5 Ba (2 at 3.56, 1 at 3.88 and 2 at 3.93 Å)", "Mg5": "4 Pt (1 at 2.58, 2 at 2.70 and 1 at 2.84 Å), 5 Mg (1 at 2.99, 2 at 3.10 and 2 at 3.12 Å) and 3 Ba (2 at 3.58 and 1 at 3.67 Å)", "Pt1": "6 Mg at 2.70 to 2.84 Å and 3 Ba (1 at 3.41 and 2 at 3.48 Å)", "Pt2": "7 Mg at 2.58 to 2.75 Å, 1 Pt at 3.29 Å and 2 Ba at 3.51 Å", "Pt3": "5 Mg at 2.70 to 3.00 Å, 1 Pt at 3.29 Å and 4 Ba (2 at 3.37 and 2 at 3.41 Å)"}, "lowest_mixture_of_other_formulas": [{"formula": "Mg2Pt", "space_group": "I4/mcm", "share_of_atoms": 0.5, "formation_energy_eV_per_atom": -0.739, "structure_is_from": "the Materials Project"}, {"formula": "BaMgPt", "space_group": "P4/nmm", "share_of_atoms": 0.5, "formation_energy_eV_per_atom": -0.753, "structure_is_from": "OQMD"}], "energy_above_that_mixture_meV_per_atom": 28}, "structure": {"cell": {"a": 17.83, "b": 4.338, "c": 10.979, "beta": 105.61}, "sites": [["Ba", "2a", 0, 0, 0], ["Ba", "4i", 0.1558, 0, 0.711], ["Mg", "2d", 0, 0.5, 0.5], ["Mg", "4i", 0.0506, 0, 0.3422], ["Mg", "4i", 0.2185, 0, 0.4028], ["Mg", "4i", 0.321, 0, 0.0248], ["Mg", "4i", 0.3692, 0, 0.7842], ["Pt", "4i", 0.1958, 0, 0.1384], ["Pt", "4i", 0.3638, 0, 0.5473], ["Pt", "4i", 0.4733, 0, 0.2245]], "relaxed_in": "r²SCAN", "before_relaxation": {"source": "a calculated one from the Alexandria database", "space_group": "C2/m", "cell": {"a": 18.006, "b": 4.355, "c": 11.056, "beta": 105.76}, "sites": [["Ba", "2a", 0, 0, 0], ["Ba", "4i", 0.1559, 0, 0.7094], ["Mg", "2d", 0, 0.5, 0.5], ["Mg", "4i", 0.05, 0, 0.3417], ["Mg", "4i", 0.2186, 0, 0.4016], ["Mg", "4i", 0.3223, 0, 0.0273], ["Mg", "4i", 0.3697, 0, 0.786], ["Pt", "4i", 0.1969, 0, 0.1376], ["Pt", "4i", 0.3638, 0, 0.5477], ["Pt", "4i", 0.4727, 0, 0.2242]]}}, "notes_on_the_results": {"notes": ["The relaxed crystal is itself among the listed phases, one from Alexandria.", "No lower state came from starting with parallel spins."]}, "run_times": {"relaxation_and_ground_state": ["The learned potential PET-MAD, first guess at the structure, which DFT may not use (18 atoms): 10 s on 4 vCPUs (Intel Xeon).", "Our DFT code, r²SCAN single point (18 atoms, 24 k-points, spin-polarised): 44 s on 4 vCPUs (AMD EPYC).", "Our DFT code, r²SCAN single point, 4 runs (18 atoms): from 9 s (96 k-points, light settings) to 22 s (96 k-points, spin-polarised, light settings) on 16 vCPUs (AMD EPYC), summing to 68 s.", "Our DFT code, r²SCAN relaxation (18 atoms, 120 k-points, 4 steps): 19 s on 16 vCPUs (AMD EPYC).", "Our DFT code, r²SCAN single point with band energies (18 atoms, 120 k-points, bands at 168 k-points): 32 s on 16 vCPUs (AMD EPYC).", "Our DFT code, r²SCAN single point with density of states (18 atoms, 60 k-points, 480-point k-mesh for the density of states): 26 s on 16 vCPUs (AMD EPYC).", "Our DFT code, r²SCAN+SOC single point with density of states (18 atoms, 60 k-points, 480-point k-mesh for the density of states): 68 s on 16 vCPUs (AMD EPYC).", "Together these used 60 vCPU-minutes."]}}